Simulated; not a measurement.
{"film": "amorphous In–Ga–Zn oxide (In:Ga:Zn = 2:1:2)", "defect": "an oxygen vacancy", "series": "Oxygen vacancies in amorphous In–Ga–Zn oxide (In:Ga:Zn = 2:1:2), from site to site", "method": "Plane-wave PAW DFT in our DFT code, at the one k-point (¼, ¼, ¼) and at the film's own fixed lattice. r²SCAN found the structures, with the middle of a smooth cutoff at 330 eV in the searches and then at 540 eV. HSE06, DD-PBE0 and HISS are single points at those structures, at 510 eV. DD-PBE0 has 1/ε∞ = 0.265 of exact exchange, by the film's calculated ε∞, and HISS is a double range-separated hybrid. An even number of electrons was relaxed without spin, and then tested for a lower magnetic state in r²SCAN, but in the hybrids only at saddles with a narrow gap. \"HSE06, relaxed\" is no single point, but has each structure converged again in HSE06. At each charge DFT relaxed starting structures about the site, and for a full shell that stayed there a learned potential proposed more. The lowest form at the site was taken, which needn't be the lowest in the cell. Where hops were searched, it then settled, step by step, into any lower minimum that it reaches with its electrons kept, either over less than 0.2 eV or, if that minimum is no hop away, by a way no higher than its lowest hop. Values are for the settled form unless they say otherwise. A vacancy lies at that O site of the perfect film which is left over when all O are matched to those by the least movement, so it can move while trapped electrons stay on some of the same metals. An ionised one often settles at another site, and its main level then includes that move. Annealing, which wasn't done, would let an ionised one find lower sites and the glass close up further about it, and so raise its levels. A formation energy has the Fermi level at the conduction edge, counts O from ½O₂ and H from ½H₂ at rest, and has Kumagai and Oba's correction for a charge's images. A level (q/q′) is the Fermi level at which those charges tie. Levels are counted from the same method's conduction edge in the perfect cell, with its atoms at rest, so a negative one is in the gap and a positive one in the band. That edge is at Γ, from a 2×2×2 mesh. Electrons that spread over more than a quarter of the atoms are the band's, and give no value. Atoms' shares and charges, lengths and harmonic wavenumbers are r²SCAN's. A free energy adds the ideal gas and three modes for each atom that comes or goes, and no other change in the film's vibrations or edges. To see whether the glass itself had relaxed, each full shell's form was undone, with any missing O put back in the best of up to 25 holes. A form one hop away wasn't, and may include such a gain. It's the end of one of the lowest few hops, and others may end lower. In, Ga and Zn count as bonded to O within 2.65, 2.35 and 2.5 Å, and to H within 2.45, 2.2 and 2.25. A bond to O is broken or made if it passes that by 0.15 Å on both sides. Coordinates are in Å from the O, the vacant site, the H or the middle of two H.", "film's_making": "The film is modelled by 7 cubic, periodic and stoichiometric cells of 161 atoms, with no surface and no hydrogen of their own. A learned potential cooled each from a melt, at 10 K/ps from 1,900 to 700 K, at no pressure. 1 more of this film's cells was dropped for beginning to crystallise. r²SCAN relaxed the cells to zero pressure, though a cube keeps a shear stress of about 1 GPa, and aged them: it put a vacancy (neutral, and +2) or a proton at each O, or a hydride beside each metal atom, relaxed, undid that and relaxed again, and kept any form that was over 0.04 eV lower with no O–O or metal–metal bond. A wider search can still find lower ones. A sputtered or ALD film isn't made so, and its structure may differ.", "known_errors": "At 34 sites r²SCAN's search was repeated with twice the effort and another seed. Of their 60 forms, 49 kept their energy within 0.05 eV. Seven came out lower, by up to 0.4 eV (about 30% of r²SCAN's gap), and four higher, by up to 0.75. Forms in five compositions were relaxed again in cells eight times as large, in r²SCAN at the lower cutoff and with no new search. Some bare vacancies then gave their electrons to the band, and fell by 0.4 to 1.5 eV (30% of r²SCAN's gap or more), so the small cell can hold forms that a film wouldn't. They were all three neutral ones whose filled level lay within 0.3 eV of the conduction edge, three of 13 from there to 0.7, and seven of nine at +1 within 0.6, but none of 13 deeper forms. With electrons kept at the defect, 39 levels moved by 0.05 eV (root mean square; 4% of that gap), and 81 formation energies by 0.06, but 20 others, in which more than five atoms move over 0.5 Å, by 0.18 (15%). At the same structures, 16 r²SCAN levels differed in VASP by 0.04 eV, and 40 formation energies by 0.07 (root mean squares; 3 and 5% of the gap). From each method's conduction edge, 29 levels lay on average 0.57 eV higher in r²SCAN than in the RPA with G₀W₀'s edge, and 0.40 higher in HSE06 (19 and 14% of G₀W₀'s gap). DD-PBE0's and HISS's differed from the RPA's by 2 and 5% of it (root mean squares), though their gaps are 17% wider. Where the ionised vacancy barely stays at its site, how far it settles depends on the search. ", "lab_check": "We found no measured thermodynamic level or formation energy of this defect in an amorphous film, so those and their trends with composition are unchecked. In crystalline ZnO, each method makes the vacancy deep, with no stable +1 charge, as is observed. Its filled level's depth there was 32% (1.0 eV) less than its absorption peak's energy in HSE06, which misses our bar of 0.8 eV, and 9 to 11% less in DD-PBE0 and HISS. With no bar set, 53 neutral vacancies' filled levels in amorphous InGaZnO₄ were compared with the mean optical depths of states in two sorts of transistor, which were put down to vacancies only by comparison with DFT. On average HSE06's were 17 and 31% too shallow, DD-PBE0's 36 and 13% too deep, and HISS's within 15%. HSE06's gap of amorphous InGaZnO₄ is 21% under measured ones, and DD-PBE0's and HISS's are 8 to 9% over.", "cell": {"atoms": "In28 Ga14 Zn28 O91", "side_Å": 12.62, "film's_density_g/cm³": 6.03}, "site": "cell 3, site 115 (In3Ga), an O that was chosen at random, apart from its cell's others", "that_O_in_the_perfect_film": {"its_metals_(and_how_many_O_each_has)": "Ga at 1.89 Å (5 O), In at 2.15 Å (6 O), In at 2.26 Å (6 O), In at 2.28 Å (6 O)", "Bader_charge_e": -1.29, "electron's_potential_energy_over_the_mean_at_O_eV": -0.03, "atoms_within_3.5_Å_xyz": "O 0.00 0.00 0.00; Ga 0.52 0.91 -1.58; In -2.06 0.59 0.15; In -0.29 -2.24 -0.05; In 1.42 -0.09 1.78; O 2.36 0.69 -1.25; O -1.55 1.17 -1.96; O -1.98 -1.52 1.19; O 1.49 -2.11 1.25; O 1.65 2.03 1.24; O -1.86 -1.70 -1.54; O -1.33 2.57 0.87; O -0.37 0.26 3.05; O 0.46 -0.17 -3.13; O 0.54 2.86 -1.66; Zn 0.36 3.34 0.26; O 1.05 -2.92 -1.59"}, "cell's_gap_eV": {"r²SCAN": 1.2, "HSE06": 2.32, "DD-PBE0": 3.15, "HISS": 3.23, "HSE06, relaxed": 2.36}, "calculated_static_permittivity_in_the_correction": 13.2, "charges": [{"charge": "+2", "starting_structures": "29, of which 2 went to another place or bonding", "has_settled_at_another_O_site": {"its_metals_(and_how_many_O_each_has)": "Zn at 1.97 Å (4 O), In at 2.06 Å (5 O), In at 2.22 Å (6 O), In at 2.35 Å (6 O)", "Bader_charge_e": -1.27, "electron's_potential_energy_over_the_mean_at_O_eV": 0.1}, "from_the_chosen_site_Å": 2.76, "film's_change": {"furthest_move": "O by 2.70 Å", "move_over_0.5_Å": "5 O and 1 In", "bonds_broken": "2 In–O, 1 Ga–O and 1 Zn–O", "bonds_made": "2 In–O, 1 Ga–O and 1 Zn–O"}, "atoms_within_3.5_Å_xyz": "O -1.75 -0.22 0.98; In -0.38 0.94 1.84; Zn -1.08 -1.82 0.19; In 1.71 -0.62 -1.38; O -0.14 0.16 -2.33; O 0.71 -2.21 -0.56; In -0.16 2.41 -1.20; O 1.87 1.56 -1.16; O 1.54 1.68 1.78; O -1.11 2.79 1.10; O -2.35 -1.85 -1.32; O -2.11 1.92 -1.61; In -2.32 -0.04 -2.31; O 3.39 -0.63 0.00", "formation_energy_eV": {"r²SCAN": 2.99, "HSE06": 3.06, "DD-PBE0": 3.81, "HISS": 4.03, "HSE06, relaxed": 3.12}, "of_which_the_images'_correction_in_r²SCAN_eV": 0.39, "a_lower_form_one_hop_away": {"hop": "the vacancy moves", "barrier_in_r²SCAN_eV": 0.61, "formation_energy_eV": {"r²SCAN": 2.46, "HSE06": 2.57, "DD-PBE0": 3.32, "HISS": 3.64, "HSE06, relaxed": 2.61}}, "formation_energy_at_the_chosen_site,_before_it_settles_eV": {"r²SCAN": 3.32, "HSE06": 3.45, "DD-PBE0": 4.21, "HISS": 4.55, "HSE06, relaxed": 3.51}}, {"charge": "+1", "starting_structures": "5, of which 5 gave electrons to the conduction band", "no_form": "r²SCAN found none here, and the hybrids weren't tried."}, {"charge": "0", "starting_structures": "35, of which 12 gave electrons to the conduction band", "trapped_electrons": {"of_the_highest_filled_level": "Ga with 3 O has 21% (and gains 0.68 e), In with 4 O has 13% (and gains 0.48 e)", "closest_of_those_metals": "Ga–In at 2.70 Å, against 3.12 in the perfect film"}, "film's_change": {"furthest_move": "O by 0.76 Å", "move_over_0.5_Å": "1 O and 1 Zn", "bonds_broken": "1 In–O, 1 Ga–O and 1 Zn–O", "bonds_made": "1 In–O and 1 Zn–O"}, "atoms_within_3.5_Å_xyz": "Ga 0.52 0.93 -1.45; In -1.90 0.61 -0.29; In -0.30 -2.38 0.02; In 1.54 -0.16 1.97; O 2.35 0.63 -1.19; O 1.59 1.86 1.29; O -1.87 -1.47 -1.46; O -1.87 -1.68 1.21; O 1.48 -2.09 1.23; O -0.34 0.20 3.02; O -1.41 2.62 0.81; O 0.35 -0.05 -3.10; O 1.00 -2.81 -1.58; O 0.41 2.86 -1.74; O -2.20 1.27 -2.34; Ga 3.07 1.64 0.15", "trapped_electrons'_Kohn–Sham_level_eV": {"r²SCAN": -0.56, "HSE06": -1.14, "DD-PBE0": -1.9, "HISS": -1.68, "HSE06, relaxed": -1.21}, "formation_energy_eV": {"r²SCAN": 4.17, "HSE06": 3.8, "DD-PBE0": 3.84, "HISS": 4.13, "HSE06, relaxed": 3.8}}], "level_(+2/0)_from_the_conduction_edge_eV": {"r²SCAN": 0.59, "HSE06": 0.37, "DD-PBE0": 0.01, "HISS": 0.05, "HSE06, relaxed": 0.34}, "that_level_with_the_lower_forms_one_hop_away_eV": {"r²SCAN": 0.85, "HSE06": 0.61, "DD-PBE0": 0.26, "HISS": 0.25, "HSE06, relaxed": 0.6}, "stable_charge_at_the_conduction_edge,_before_any_hop": {"r²SCAN": "+2", "HSE06": "+2", "DD-PBE0": "+2", "HISS": "+2", "HSE06, relaxed": "+2"}, "those_methods_agree_on_it": true, "levels_with_every_charge_at_the_chosen_site_eV": {"(+2/0)": {"r²SCAN": 0.42, "HSE06": 0.17, "DD-PBE0": -0.19, "HISS": -0.21, "HSE06, relaxed": 0.15}}, "notes": ["At charge 0, r²SCAN's search found a way under 0.2 eV high on which it gives electrons to the conduction band."], "note_on_the_runs": "A run of rough relaxations has up to four, with the time of all and the steps of the longest.", "run_times": ["rough r²SCAN relaxations of a search, in our DFT code, 37 runs (160 to 161 atoms): 42 to 582 s each on 8 vCPUs (AMD EPYC, Intel Xeon).", "relaxations with a learned potential, and not DFT, 2 runs (160 atoms): 7 to 9 s each on one shared H100.", "r²SCAN relaxation and single point, in our DFT code, 6 runs (160 to 161 atoms): 208 to 253 s each on 8 vCPUs (AMD EPYC).", "single points in HSE06, DD-PBE0, HISS, with the search for lower states, in our DFT code, 4 runs (160 to 161 atoms): 40 to 58 s each on one H200.", "HSE06 relaxation and single point, in our DFT code, 4 runs (160 to 161 atoms): 19 to 31 s each on one H200.", "rough r²SCAN relaxations of a search, in our DFT code, 2 runs (160 atoms): 295 to 323 s each on 4 vCPUs (AMD EPYC, Intel Xeon).", "the molecule O₂ in each method, in our DFT code (2 atoms): 48 s on one H200.", "r²SCAN force constants by finite differences, in our DFT code (161 atoms): 248 s on 8 vCPUs (AMD EPYC).", "single points in r²SCAN, HSE06, DD-PBE0, HISS, with the search for lower states, in our DFT code (161 atoms): 119 s on one H200.", "single points in HSE06, with the search for lower states, in our DFT code (161 atoms): 34 s on one H200."]}